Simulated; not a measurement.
{"material": "amorphous SiO₂/largely crystalline HfO₂ with an oxide layer of 50% Ba and 50% In", "family": "dipole layers between amorphous silica and largely crystalline hafnia", "design": {"dopant": "In", "codopant": "Ba", "share": 50}, "added_cations_1e14_per_cm2": {"Ba": 3.63, "In": 3.63}, "method": "Learned potentials made this structure. NEP89 quenched the two films, and PET-MAD relaxed them, and then, with every mass set to 25 u, melted the middle of the stack at 5000 K, held it at 3200 K for 4.5 ps, cooled it to 1400 K in 9 ps and then to 100 K, and relaxed it. r²SCAN at 500 eV (PAW, Γ point, dipole correction) then relaxed it for up to 12 steps, towards 0.12 eV/Å. Atoms tagged 0 stayed where the potentials put them, and those tagged 2 moved as one body. The undoped stacks' and crystalline oxides' values were calculated beforehand in the DFT code, with the same PAW files. A threshold shift is the vacuum step of a blank, which is the same stack with a layer of HfO₂, less this stack's.", "check_against_measurements": "This method missed its check: for six elements, differences between mean shifts were 0.32 V off, where 0.25 was allowed and predicting no change gives 0.44. That supports a large change's direction, and not its size. The other quantities are unchecked. No measured shift was compared for Ba. No measured shift was compared for In.", "limits": "There is no silicon channel, gate metal or fixed charge, and the layer was put at the interface by hand. The potentials have no explicit long-range electrostatics. PET-MAD's energies favour large dipoles more than r²SCAN's do, so it probably exaggerates differences between layers. The slab's free faces can set its gap. The melt's height is fixed by an assumed volume for each oxide, which the added thickness mostly repeats.", "note": "This is one small glass. Its step scatters from glass to glass by 0.6 to 1.2 V, depending on the layer, so only the mean of many is a prediction. A state's shares are as the DFT code divides it among the atoms, and another division would give other shares.", "zero_of_the_shifts": "The blank only adds HfO₂ to HfO₂, which should shift nothing, yet its vacuum step lies 0.26 ± 0.05 V from that of the stack with no layer, for an unknown cause. So the zero of these shifts is unsure by about that much, and those from the blank were mostly more negative than the measured ones.", "threshold_shift_of_all_cells_V": {"mean": -0.942, "standard_error": 0.076, "cells": 127, "mean_from_the_stack_with_no_layer": -0.672}, "r2SCAN": {"vacuum_step_hafnia_less_silica_eV": -1.188, "slab_gap_eV": 3.263, "highest_filled_state_shares": {"O": 0.94, "Si": 0.04, "Hf": 0.0, "Ba": 0.02, "In": 0.0}, "lowest_empty_state_shares": {"O": 0.56, "Si": 0.02, "Hf": 0.14, "Ba": 0.03, "In": 0.26}, "threshold_shift_V": -0.641, "largest_force_left_eV_per_angstrom": 0.105, "dopants": {"Ba": {"effective_coordination_number": 4.88, "oxygen_bond_angstrom": 2.709, "share_of_its_oxygens_on_Si": 0.58, "share_of_its_oxygens_on_Hf": 0.68}, "In": {"effective_coordination_number": 5.14, "oxygen_bond_angstrom": 2.168, "share_of_its_oxygens_on_Si": 0.22, "share_of_its_oxygens_on_Hf": 0.89}}, "Si_O_Si_bridges": 41, "oxygens_on_one_Si": 14, "O_O_bonds": 0}, "structure_from_the_learned_potentials": {"cell_angstrom": [10.5, 10.5, 29.0], "elements": "O O Si O O Si O O O O Si Si O Si O O Si Si Si O Si O O O Si Si O O O O Si Si O O O O Si O O O O O Si O Si Si O Si O O O O Si O O O O O O O O Si O Si Si Si O O Si O O O O O Hf O O O O O O Hf Hf Hf Hf O Hf Hf O O O O O O O Hf O Hf O O O O O O Hf O Hf Hf O O Hf O Hf O O O O O Hf Hf Hf O O Hf O O O Hf O O O Hf Hf O O Hf O O O O Hf Hf O O O O Ba O In In O In Ba Ba O O In O O O O Ba", "tags": "100111001101111001110010100101000110100000010100001100010110011111110101211221212111122111112222212112211222112221221111111122221112212212112222111111111111111111", "positions_angstrom": [[2.18, 7.149, 10.091], [4.109, 6.675, 7.292], [1.584, 4.051, 7.815], [9.218, 9.336, 12.203], [3.37, 1.287, 14.509], [1.28, 5.741, 10.229], [2.352, 7.379, 5.538], [8.678, 5.124, 7.432], [4.495, 1.955, 9.912], [8.787, 3.258, 9.515], [1.629, 8.667, 6.259], [8.526, 2.98, 13.795], [3.858, 5.783, 13.252], [0.971, 7.923, 9.26], [6.16, 3.922, 10.653], [1.655, 8.47, 7.885], [7.398, 9.168, 8.348], [3.752, 5.406, 14.857], [9.346, 9.846, 10.664], [5.005, 2.497, 12.436], [3.836, 0.393, 6.116], [2.869, 3.189, 7.347], [4.329, 10.41, 12.537], [0.127, 3.354, 7.65], [3.988, 9.564, 11.238], [7.943, 5.652, 6.068], [7.91, 9.407, 5.248], [0.134, 9.114, 9.98], [6.96, 10.434, 7.428], [5.176, 6.246, 11.045], [5.672, 6.67, 7.711], [6.789, 10.482, 5.807], [5.194, 10.15, 5.566], [2.841, 10.375, 10.288], [3.762, 8.125, 11.942], [5.534, 3.272, 6.473], [4.722, 6.897, 12.416], [0.074, 8.82, 5.771], [6.182, 8.06, 8.407], [6.534, 6.389, 6.38], [7.602, 4.289, 5.195], [2.514, 9.981, 5.864], [3.943, 3.288, 6.117], [5.087, 9.846, 10.007], [9.007, 8.393, 5.974], [5.643, 2.468, 10.951], [3.984, 0.674, 7.722], [2.973, 6.073, 6.286], [8.116, 2.613, 7.098], [3.692, 1.853, 5.363], [9.542, 0.979, 10.669], [1.809, 4.417, 9.402], [9.042, 3.619, 7.946], [3.614, 4.779, 5.463], [7.008, 1.477, 5.162], [7.765, 6.047, 10.599], [8.846, 6.849, 5.421], [8.115, 8.027, 14.988], [8.665, 3.025, 12.149], [8.65, 8.45, 7.572], [5.913, 5.393, 8.679], [4.089, 0.489, 9.325], [6.999, 1.563, 10.795], [8.496, 2.231, 10.74], [6.535, 8.374, 14.574], [6.362, 5.463, 10.247], [0.061, 6.523, 9.363], [0.981, 5.244, 11.706], [7.038, 2.917, 5.932], [8.004, 9.536, 9.793], [1.665, 5.462, 7.037], [6.657, 9.893, 13.909], [0.524, 6.096, 23.831], [6.982, 9.966, 19.89], [8.697, 0.788, 19.624], [8.164, 7.837, 21.822], [5.444, 0.842, 22.018], [9.499, 9.458, 20.256], [8.209, 2.585, 23.777], [4.069, 9.815, 20.23], [0.519, 2.596, 23.836], [3.42, 7.872, 19.672], [1.886, 6.11, 17.398], [0.058, 7.837, 19.417], [3.587, 2.215, 16.303], [0.517, 9.599, 23.838], [6.917, 4.336, 23.404], [0.426, 4.071, 19.764], [9.797, 6.062, 20.172], [0.524, 4.666, 17.882], [6.417, 5.646, 18.242], [4.326, 6.119, 20.241], [8.164, 4.334, 21.819], [8.209, 9.582, 23.783], [5.444, 4.342, 22.014], [1.666, 7.847, 23.409], [0.194, 0.844, 22.02], [2.39, 0.67, 19.722], [2.914, 7.853, 21.822], [4.572, 2.53, 20.151], [3.256, 7.78, 17.635], [8.164, 0.834, 21.824], [5.444, 7.845, 22.016], [9.504, 2.658, 20.118], [10.184, 1.427, 16.31], [0.192, 7.846, 22.022], [4.328, 2.592, 22.303], [6.915, 7.837, 23.407], [5.197, 5.651, 15.523], [9.646, 1.803, 14.212], [1.664, 0.846, 23.412], [8.214, 6.081, 23.777], [9.58, 2.591, 22.306], [5.572, 8.278, 15.868], [5.768, 2.59, 23.831], [2.96, 9.598, 23.782], [8.8, 2.835, 16.717], [3.553, 0.843, 18.092], [5.072, 6.746, 17.206], [7.161, 8.052, 19.822], [6.949, 1.951, 16.552], [5.447, 8.034, 18.887], [3.614, 5.19, 17.743], [5.292, 1.032, 13.824], [2.915, 4.345, 21.818], [2.965, 6.097, 23.772], [2.962, 2.6, 23.78], [9.582, 6.091, 22.305], [3.288, 3.862, 15.028], [8.494, 7.892, 18.381], [1.621, 2.521, 19.729], [9.578, 9.594, 22.309], [6.913, 0.837, 23.409], [0.324, 7.612, 17.361], [5.771, 6.09, 23.828], [4.332, 6.093, 22.3], [9.899, 0.387, 18.07], [0.194, 4.341, 22.02], [5.306, 0.934, 15.886], [1.733, 6.611, 19.437], [1.669, 4.344, 23.407], [4.327, 9.594, 22.307], [5.767, 9.59, 23.835], [2.915, 0.851, 21.825], [8.142, 0.274, 16.089], [2.569, 6.386, 15.463], [9.164, 6.352, 12.455], [0.003, 9.976, 15.358], [4.976, 4.299, 19.113], [5.384, 0.778, 19.313], [8.792, 4.454, 14.321], [9.182, 9.001, 16.723], [2.366, 3.134, 12.562], [2.614, 9.343, 15.624], [1.62, 9.295, 19.558], [7.095, 2.298, 14.351], [8.808, 10.269, 13.995], [1.583, 1.855, 16.525], [7.167, 1.538, 18.541], [5.982, 7.427, 13.335], [5.306, 3.025, 17.275], [8.602, 5.389, 16.756]]}, "structure_after_r2SCAN": {"cell_angstrom": [10.5, 10.5, 29.0], "elements": "O O Si O O Si O O O O Si Si O Si O O Si Si Si O Si O O O Si Si O O O O Si Si O O O O Si O O O O O Si O Si Si O Si O O O O Si O O O O O O O O Si O Si Si Si O O Si O O O O O Hf O O O O O O Hf Hf Hf Hf O Hf Hf O O O O O O O Hf O Hf O O O O O O Hf O Hf Hf O O Hf O Hf O O O O O Hf Hf Hf O O Hf O O O Hf O O O Hf Hf O O Hf O O O O Hf Hf O O O O Ba O In In O In Ba Ba O O In O O O O Ba", "tags": "100111001101111001110010100101000110100000010100001100010110011111110101211221212111122111112222212112211222112221221111111122221112212212112222111111111111111111", "positions_angstrom": [[2.125, 7.157, 10.085], [4.109, 6.675, 7.292], [1.584, 4.051, 7.815], [9.262, 9.523, 12.18], [3.351, 1.609, 14.434], [1.204, 5.77, 10.195], [2.352, 7.379, 5.538], [8.678, 5.124, 7.432], [4.71, 2.208, 9.653], [8.772, 3.35, 9.5], [1.629, 8.667, 6.259], [8.526, 3.291, 13.672], [3.832, 6.063, 13.11], [0.94, 7.946, 9.244], [6.299, 4.112, 10.8], [1.655, 8.47, 7.885], [7.398, 9.168, 8.348], [3.711, 5.74, 14.716], [9.363, 9.951, 10.617], [4.851, 2.579, 12.245], [3.836, 0.393, 6.116], [2.869, 3.189, 7.347], [4.221, 10.457, 12.72], [0.127, 3.354, 7.65], [4.004, 9.829, 11.268], [7.943, 5.652, 6.068], [7.91, 9.407, 5.248], [0.147, 9.175, 9.964], [6.96, 10.434, 7.428], [5.189, 6.409, 10.933], [5.672, 6.67, 7.711], [6.789, 10.482, 5.807], [5.194, 10.15, 5.566], [2.927, 10.751, 10.345], [3.726, 8.314, 11.724], [5.534, 3.272, 6.473], [4.711, 7.133, 12.251], [0.074, 8.82, 5.771], [6.182, 8.06, 8.407], [6.534, 6.389, 6.38], [7.602, 4.289, 5.195], [2.514, 9.981, 5.864], [3.943, 3.288, 6.117], [5.149, 10.096, 10.085], [9.007, 8.393, 5.974], [5.693, 2.662, 10.87], [3.984, 0.674, 7.722], [2.973, 6.073, 6.286], [8.116, 2.613, 7.098], [3.692, 1.853, 5.363], [9.559, 1.084, 10.596], [1.767, 4.437, 9.404], [9.042, 3.619, 7.946], [3.614, 4.779, 5.463], [7.008, 1.477, 5.162], [7.787, 6.285, 10.496], [8.846, 6.849, 5.421], [8.012, 8.299, 14.911], [8.764, 3.228, 12.051], [8.65, 8.45, 7.572], [5.913, 5.393, 8.679], [4.179, 0.709, 9.313], [7.026, 1.704, 10.862], [8.526, 2.342, 10.727], [6.493, 8.697, 14.375], [6.412, 5.613, 10.22], [0.009, 6.568, 9.311], [0.858, 5.324, 11.674], [7.038, 2.917, 5.932], [8.015, 9.6, 9.775], [1.665, 5.462, 7.037], [6.698, 10.213, 13.719], [0.509, 6.572, 23.64], [6.97, 10.313, 19.77], [8.674, 1.203, 19.47], [8.149, 8.314, 21.632], [5.429, 1.318, 21.827], [9.569, 9.969, 20.094], [8.194, 3.062, 23.586], [4.025, 10.288, 20.062], [0.504, 3.072, 23.646], [3.349, 8.38, 19.448], [1.814, 6.542, 17.231], [-0.002, 8.292, 19.266], [3.589, 2.579, 16.204], [0.502, 10.075, 23.647], [6.902, 4.813, 23.213], [0.384, 4.524, 19.594], [9.775, 6.506, 19.995], [0.468, 5.094, 17.713], [6.393, 6.28, 18.149], [4.372, 6.664, 20.035], [8.149, 4.811, 21.628], [8.194, 10.059, 23.592], [5.428, 4.818, 21.823], [1.651, 8.324, 23.218], [0.179, 1.32, 21.83], [2.34, 1.134, 19.553], [2.899, 8.329, 21.631], [4.624, 3.02, 19.972], [3.152, 8.228, 17.384], [8.149, 1.31, 21.634], [5.428, 8.321, 21.825], [9.476, 3.099, 19.932], [10.19, 1.815, 16.181], [0.177, 8.323, 21.831], [4.313, 3.069, 22.112], [6.9, 8.314, 23.216], [5.141, 6.062, 15.384], [9.666, 2.144, 14.11], [1.649, 1.323, 23.221], [8.198, 6.558, 23.586], [9.565, 3.068, 22.115], [5.418, 8.711, 15.585], [5.752, 3.066, 23.64], [2.945, 10.074, 23.591], [8.798, 3.231, 16.543], [3.552, 1.338, 17.982], [4.978, 7.248, 17.008], [6.963, 8.376, 19.616], [6.949, 2.354, 16.412], [5.32, 8.646, 18.575], [3.572, 5.657, 17.587], [5.285, 1.295, 13.746], [2.9, 4.821, 21.627], [2.95, 6.573, 23.582], [2.947, 3.076, 23.589], [9.567, 6.567, 22.114], [3.292, 4.195, 14.911], [8.434, 8.365, 18.3], [1.597, 2.984, 19.572], [9.563, 10.07, 22.118], [6.898, 1.313, 23.218], [0.225, 7.995, 17.205], [5.756, 6.567, 23.637], [4.317, 6.57, 22.109], [9.893, 0.802, 17.921], [0.179, 4.818, 21.829], [5.318, 1.32, 15.78], [1.701, 7.078, 19.256], [1.654, 4.821, 23.216], [4.312, 10.07, 22.116], [5.752, 10.066, 23.644], [2.9, 1.327, 21.634], [8.127, 0.646, 15.939], [2.484, 6.702, 15.266], [9.166, 6.657, 12.369], [-0.006, 10.33, 15.221], [4.972, 4.79, 18.923], [5.383, 1.194, 19.203], [8.741, 4.784, 14.164], [9.125, 9.383, 16.587], [2.239, 3.311, 12.596], [2.573, 9.622, 15.151], [1.608, 9.741, 19.357], [7.082, 2.613, 14.17], [8.816, 10.621, 13.875], [1.561, 2.311, 16.382], [7.146, 1.905, 18.376], [5.965, 7.737, 13.138], [5.35, 3.498, 17.096], [8.544, 5.798, 16.599]]}, "run_times": ["melt and quench of 2 cells with the learned potential PET-MAD, 64 runs (162 atoms): 2,210 to 11,181 s each on 4 vCPUs (AMD EPYC, Intel Xeon).", "r²SCAN relaxation, 127 runs (162 atoms): 112 to 1,257 s each on 16 vCPUs (AMD EPYC, Intel Xeon).", "HSE06 single point, 4 runs (162 atoms): 539 to 985 s each on 16 vCPUs (AMD EPYC, Intel Xeon)."]}